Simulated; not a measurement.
{"formula": "FeAu3", "space_group": "P4/mmm", "property": "optical response and colour of a metal", "method": {"name": "r²SCAN", "program": "dft", "known_error": "In our tests on 21 metals, its reflectance near 633 nm missed the measured one by 4 percentage points in the median, but by 19 to 28 in copper, TiN and AuAl₂, and in an earlier test by 38 in VN."}, "notes": ["The spectrum is that of independent particles, without local fields or spin–orbit coupling. The free electrons' damping isn't calculated, but taken as 0.1 eV. The transitions between bands are smeared by 0.1 eV, and their lifetimes, which would smooth peaks and dips, are left out.", "A reflectance is a flat surface's at normal incidence, and the colour is that of its mirror reflection in daylight. They and ε are means over polarisations. The film is free-standing and has that mean ε, and the sunlight is AM1.5G. The sphere is far smaller than the wavelength, and a value for a range is a mean over photon energy.", "r²SCAN puts the filled d bands of Au too high, so any transitions from them begin too low, in a true metal by some tenths of an eV. These are the figures of the magnetic order that is given, and can change much with that order. The plasma energy and colour can be far off if the moments are false.", "The lowest plasmon is taken as the first energy at which ε₁ rises through zero with an ε₂ under 2, or under 5 if that zero is sharp.", "The remaining notes are on the crystal's structure and ground state.", "r²SCAN puts the magnetic metals Cr, Fe and Co too low in energy beside many of their compounds, so one that has been made can seem unstable, most of all where that element is among its competing phases.", "r²SCAN can give a metal moments that are too large, or that the real one lacks, and can choose the wrong order."], "caution": "The crystal's structure or ground state is in some doubt; see the notes after the results.", "structure": {"cell": {"a": 2.853, "c": 8.046}, "sites": [["Fe", "1a", 0, 0, 0], ["Au", "1b", 0, 0, 0.5], ["Au", "2h", 0.5, 0.5, 0.2284]], "relaxed_in": "r²SCAN", "starting_structure": "a calculated one from the Alexandria database"}, "values": {"unscreened_plasma_energy_of_free_electrons_eV": 5.69, "least_unscreened_plasma_energy_over_polarisations_eV": 3.86, "polarisation_of_plasmon_and_onset": "across c", "lowest_plasmon_eV": null, "interband_onset_eV": null, "reflectance_percent": {"450 nm": 50, "550 nm": 68, "633 nm": 72, "650 nm": 71}, "permittivity_at_633_nm": {"ε1": -16, "ε2": 17}, "interband_ε2": {"0.5 eV": 98, "0.75 eV": 58, "1 eV": 50, "1.25 eV": 31, "1.5 eV": 24, "2 eV": 15, "3 eV": 8.6, "5 eV": 6.0}, "plasmonic_quality_−ε1/ε2_at_633_nm": 0.94, "colour_CIELAB": {"L*": 86, "a*": -2, "b*": 15, "C*": 16}, "sunlight_absorbed_by_an_opaque_piece_percent": 29, "daylight_through_a_10_nm_film_percent": 32, "width_of_hyperbolic_range_eV": 0.0, "absorption_of_a_small_sphere_in_water_um2_per_um3": {"400 to 700 nm": 23, "700 to 1350 nm": 3.4}, "mean_interband_ε2_from_800_to_2500_nm": 47}, "ground_state": {"method": "r²SCAN", "program": "dft", "energy_above_hull_meV_per_atom": 38, "magnetic_order": "antiferromagnetic"}, "notes_on_the_results": {"notes": ["The free electrons' plasma energy is 5.69 eV (6.4 across c and 3.9 along c). The plasmon is given for light polarised across c, where the crystal conducts best. That polarisation's ε₁ first rises through zero at 8.87 eV, but with an ε₂ of 2.9 that is too damped to count as a plasmon. With such a loss a zero counts only if its width is under a fifth of its energy, and this one's width is more than that energy. That polarisation has no plasmon up to 24 eV.", "For light polarised across c, the ε₂ of the transitions between bands is already over 1 at 0.3 eV, the lowest energy that is looked at, so no onset is given.", "At 633 nm, by axis, ε is −12 + 17i across c and −23 + 17i along c. Depending on the polarisation, it reflects 68% across c and 80% along c, a contrast of 12 points.", "The absorption of a small sphere of it in water has no strong, clear peak between 0.5 and 5 eV, but rises to 80 μm² per μm³ by 5 eV. The sphere's plasmon needs ε₁ near −3.5 and a small ε₂.", "From 6.43 eV to 8 eV, the highest that is looked at, ε₁ is negative for one polarisation and positive for another. But to count as hyperbolic it has to be larger in size than ε₂ in both, and no such range is 0.05 eV wide. Within that stretch it comes nearest at 7.36 eV, where ε is −0.43 + 4.2i across c and 0.38 + 3.9i along c.", "The remaining notes are on the crystal's structure and ground state.", "The crystal's relaxation moved far from the starting structure.", "The crystal's relaxation began in space group Pmmm with 4 atoms in the primitive cell, and ended within 0.03 Å of the higher symmetry of space group P4/mmm."]}, "run_times": {"this_property": ["r²SCAN single point with independent-particle optics (8 atoms, 1,632 k-points, 816-point k-mesh for the optics, 127 bands, k·p interpolation between the k-points, spin-polarised): 3.0 min on 16 vCPUs (Intel Xeon)."]}}